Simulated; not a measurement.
{"formula": "RbAgSe", "space_group": "P6_3/mmc", "property": "electric field gradients and quadrupole couplings", "method": {"name": "r²SCAN+rVV10", "program": "dft", "known_error": "In our tests on 74 crystals, 83 quadrupole couplings of various elements lay typically 10% from the measured ones, and within 25% four times in five, though small ones can be far off."}, "notes": ["The gradients are for atoms at rest. Vzz is the tensor's principal value of largest size. A coupling is the size of eQVzz/h, for the isotope's tabulated quadrupole moment Q (Stone, IAEA, INDC(NDS)-0833, 2021).", "The remaining notes are on the crystal's structure and ground state.", "r²SCAN+rVV10 puts Cu's and Ag's filled d levels too high, so such a compound's gap is typically 0.6 to 1.1 eV too narrow, and can close."], "caution": "The crystal's structure or ground state is in some doubt; see the notes after the results.", "values": {"sites": {"Rb": {"Vzz_1e21_V_per_m2": -2.47, "asymmetry": 0.0, "Vzz_axis": "along c", "isotope": "87Rb", "quadrupole_coupling_size_MHz": 7.96, "highest_NQR_line_MHz": 3.98}, "Ag": {"Vzz_1e21_V_per_m2": 19.8, "asymmetry": 0.0}, "Se": {"Vzz_1e21_V_per_m2": -15.7, "asymmetry": 0.0}}}, "structure": {"cell": {"a": 4.543, "c": 9.674}, "sites": [["Rb", "2a", 0, 0, 0], ["Ag", "2c", "1/3", "2/3", 0.25], ["Se", "2d", "1/3", "2/3", 0.75]], "relaxed_in": "r²SCAN+rVV10", "starting_structure": "a calculated one from the Open Quantum Materials Database"}, "ground_state": {"method": "r²SCAN+rVV10", "program": "dft", "energy_above_hull_meV_per_atom": 0, "magnetic_order": "none"}, "notes_on_the_results": {"notes": ["The remaining notes are on the crystal's structure and ground state.", "Only estimates put some other structures of this formula higher, so one may still be lower. They rest on stored DFT results in the DFT code's r²SCAN, shifted by a fit to the scale of the DFT code's r²SCAN+rVV10. Only the shift depends on structures that a learned potential relaxed."]}, "run_times": {"this_property": ["r²SCAN+rVV10 single point with electric field gradients (6 atoms, 256 k-points): 13 s on 4 vCPUs (Intel Xeon)."]}}